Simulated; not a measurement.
{"formula": "Rb3AuH6", "space_group": "I4/mmm", "property": "relaxed structure and formation energy", "method": {"name": "r²SCAN", "program": "dft", "known_error": "On compounds other than oxides and halides in our tests, it missed measured formation enthalpies by 0.06 eV per atom and volumes by 1.6% on average. Its competing phases and elements may have used any of our builds. Put on one zero, their energies agreed within 0.13 meV per atom in nine of ten, but about one magnetic run in fifty ended in another state."}, "notes": ["A learned potential took the relaxation's first steps, and DFT finished it. No distortion of lower symmetry was looked for, except any that an order of spins or orbitals brings, so the crystal may be unstable against one.", "The values with spin–orbit coupling rest on a further run, with no atom moved. All the others leave it out.", "The hull is built from a list of measured and predicted phases of these elements, in the same method. Most of those were relaxed by a learned potential and then loosely by DFT, which in a few left the potential's cell as it was.", "In our tests the cohesive energies of 22 transition metals missed by 0.4 eV per atom on average, and a compound carries its elements' errors in proportion.", "The formation energy leaves out zero-point energy, which matters with so much hydrogen.", "A label such as Rb1 counts that element's sites, in the structure's order.", "The formation energy is relative to bcc Rb, fcc Au and H₂ molecules.", "Our list of phases has no other structure of this formula, so none was compared.", "The gap in r²SCAN is typically 20 to 30% too narrow, by our tests."], "values": {"formation_energy_eV_per_atom": -0.194, "energy_above_hull_meV_per_atom": 32, "cohesive_energy_eV_per_atom": 2.16, "band_gap_eV": 1.62, "gap_is_direct": false, "least_direct_gap_eV": 2.47, "density_g_per_cm3": 3.76, "volume_Å3_per_atom": 20.3, "magnetic_order": "none", "formation_energy_with_spin_orbit_eV_per_atom": -0.204, "band_gap_with_spin_orbit_eV": 1.65, "least_direct_gap_with_spin_orbit_eV": 2.49, "dimensions_of_bonding": 3, "is_polar": false, "nearest_neighbours_Å": {"Au–H": 1.63, "Rb–H": 2.76}, "neighbours": {"Rb1": "10 H (2 at 2.76 and 8 at 3.11 Å)", "Rb2": "8 H (4 at 2.88 and 4 at 3.34 Å)", "Au": "4 H at 1.63 Å [AuH₄ square]", "H1": "5 Rb (1 at 2.76 and 4 at 2.88 Å)", "H2": "1 Au at 1.63 Å and 4 Rb (2 at 3.11 and 2 at 3.34 Å)"}, "lowest_mixture_of_other_formulas": [{"formula": "RbH", "space_group": "Fm-3m", "share_of_atoms": 0.4, "formation_energy_eV_per_atom": -0.257, "structure_is_from": "the Materials Project"}, {"formula": "RbAuH2", "space_group": "I4/mcm", "share_of_atoms": 0.4, "formation_energy_eV_per_atom": -0.31, "structure_is_from": "our own calculations"}, {"formula": "H2", "share_of_atoms": 0.2}], "energy_above_that_mixture_meV_per_atom": 32}, "structure": {"cell": {"a": 5.72, "c": 12.406}, "sites": [["Rb", "2a", 0, 0, 0], ["Rb", "4d", 0, 0.5, 0.25], ["Au", "2b", 0, 0, 0.5], ["H", "4e", 0, 0, 0.2227], ["H", "8j", 0.2148, 0.5, 0]], "relaxed_in": "r²SCAN", "before_relaxation": {"source": "a calculated one, made by putting other elements into a structure from the Materials Project or the Crystallography Open Database and relaxing it with the learned potential PET-OMat", "space_group": "I4/mmm", "cell": {"a": 5.749, "c": 13.206}, "sites": [["Rb", "2a", 0, 0, 0], ["Rb", "4d", 0, 0.5, 0.25], ["Au", "2b", 0, 0, 0.5], ["H", "4e", 0, 0, 0.2102], ["H", "8j", 0.2138, 0.5, 0]]}}, "notes_on_the_results": {"notes": ["No moments survive from a start with parallel spins.", "The band gap is indirect, from the zone-boundary point k = (0.5, 0.5, 0.5) to the zone-boundary point k = (0, 0, 1). The least direct gap lies at a point near k = (0, 0, 0.6). Here k is in the reciprocal axes of the conventional cell."]}, "run_times": {"relaxation_and_ground_state": ["The learned potential PET-MAD, first guess at the structure, which DFT may not use (10 atoms): 12 s on 4 vCPUs (AMD EPYC).", "r²SCAN single point, 2 runs (10 atoms): 4 s (32 k-points) and 6 s (75 k-points, spin-polarised) on 4 vCPUs (AMD EPYC).", "r²SCAN relaxation, 2 runs (10 atoms, 75 k-points, 5 steps): 7 to 8 s each on 4 vCPUs (AMD EPYC).", "r²SCAN relaxation (10 atoms, 200 k-points, 2 steps): 4 s on 16 vCPUs (AMD EPYC).", "r²SCAN single point with band energies, 2 runs (10 atoms, 75 k-points): 6 s (bands at 28 k-points) and 7 s (bands at 50 k-points) on 4 vCPUs (AMD EPYC).", "r²SCAN+SOC single point with band energies (10 atoms, 32 k-points, bands at 10 k-points): 8 s on 4 vCPUs (AMD EPYC).", "Together these used 4.9 vCPU-minutes."]}}